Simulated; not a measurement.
{"material": "amorphous Ta₉₃Al₇ oxide", "family": "amorphous high-κ oxides", "design": {"base": "Ta", "second": "Al", "second_percent": 7, "third": null, "third_percent": 0, "fourth": null, "fourth_percent": 0, "nitrogen": 0}, "nominal_atomic_percent": {"Al": 2.04, "O": 70.85, "Ta": 27.11}, "method": "One cell of this glass, which learned potentials quenched from the melt and DFT then relaxed. One cell's values scatter about the glass's. Springs kept the hot anions from pairing. So fast a quench leaves more disorder than a real glass has, and the composition may really crystallise or unmix. VASP then calculated the cells in r²SCAN+rVV10 at one k-point, without spin. A cell counts as relaxed if no force is over 0.15 eV/Å. A learned potential proposes how the ions follow a strain or a field, and directions in which it slides are pinned. That can leave one cell's modulus a fifth too high. The moduli are Voigt's averages, an upper bound. Neighbours are counted within 1.32 times the cation's usual distance to its three nearest anions, and their means are over the cations. The mean bond length averages each kind of bond's median. The formation energy is from the elements' crystals and molecules, whose runs had their own cutoff and k-meshes, with no correction. The electrons' responses are plain r²SCAN's. The spectrum is of independent electrons on a finer mesh, with the empty bands raised by HSE06's shift. Tauc's line is fitted where α is 30,000 to 200,000 per cm, and no gap is given where it ends well below the cells' lowest transitions. The index is at 633 nm, from ε∞ in a finite field, with that spectrum's dispersion.", "check_against_measurements": {"summary": "Against measurements on dense films and bulk glasses of oxides and oxynitrides, this method's mean error, and its root-mean-square error in a change, were: density 1% low and 5% (45 cases); Young's modulus 18% low and 21% (29 cases); index 1% high and 3% (34 cases); dielectric constant κ 3% low and 37% (76 cases); Tauc gap 13% low and 23% (31 cases, and 1 with no value). Over amorphous materials of all sorts, they were 1% high and 2% for 50 bond lengths, and 1% high and 13% for 53 coordination numbers. No formation energy or thermal conductivity was compared.", "properties": {"density": {"bar": "met", "least_change_taken_as_resolved": "12%"}, "Young's modulus": {"bar": "missed, with an error in a change of 21% (23% among films), against a bar of 11% and 64% for predicting no change", "least_change_taken_as_resolved": "26%"}, "refractive index": {"bar": "missed, with an error in a change of 4.1% among films, against a bar of 3.5% and 19% for predicting no change", "least_change_taken_as_resolved": "7%"}, "dielectric constant κ": {"bar": "missed, with an error in a change of 37% (45% among films), against a bar of 15% and 90% for predicting no change", "least_change_taken_as_resolved": "57%"}, "Tauc gap": {"bar": "missed, with an error in a change of 23%, against a bar of 9% and 39% for predicting no change", "least_change_taken_as_resolved": "26%"}, "mean bond length": {"bar": "missed, with an error in a change of 2.7% among films, against a bar of 2% and 22% for predicting no change", "least_change_taken_as_resolved": "4%"}, "mean coordination number": {"bar": "missed, with an error in a change of 13% (15% among films), against a bar of 10% and 69% for predicting no change", "least_change_taken_as_resolved": "17%"}}}, "atoms_in_the_cell": {"Al": 2, "O": 73, "Ta": 28}, "density_g_per_cm3": 7.548, "youngs_modulus_gpa": 82.727, "mean_coordination": 5.433, "mean_bond_length_angstrom": 1.938, "formation_energy_ev_per_atom": -3.046, "static_dielectric_constant": 20.685, "refractive_index": 2.115, "tauc_gap_ev": 4.794, "bulk_modulus_gpa": 62.233, "shear_modulus_gpa": 32.354, "electronic_dielectric_constant": 4.288, "hse06_gap_between_levels_at_gamma_ev": 4.922, "failures": [], "structure_from_the_learned_potential": {"cubic_cell_side_angstrom": 11.238, "positions_angstrom": {"Al": [[0.364, 8.503, 9.939], [9.081, 7.468, 9.906]], "O": [[2.582, 0.509, 9.857], [0.22, 9.385, 5.06], [5.658, 1.285, 9.344], [8.47, 7.617, 3.186], [9.317, 2.273, 2.565], [5.101, 10.832, 11.208], [4.81, 2.826, 4.667], [1.389, 10.731, 2.965], [8.885, 5.641, 10.495], [10.961, 6.717, 4.104], [1.037, 5.902, 0.731], [1.815, 0.072, 6.786], [4.086, 9.927, 2.302], [1.671, 3.335, 5.956], [10.312, 4.132, 8.855], [8.563, 5.266, 6.931], [8.657, 3.391, 0.538], [5.454, 7.402, 1.369], [7.683, 1.163, 5.109], [6.189, 5.982, 10.403], [6.689, 6.03, 5.026], [5.864, 5.958, 7.51], [10.741, 8.873, 2.479], [10.881, 6.881, 10.032], [8.938, 10.137, 4.459], [6.866, 9.468, 2.091], [3.945, 4.898, 5.474], [2.482, 1.359, 4.488], [10.237, 5.203, 1.742], [8.098, 7.437, 8.461], [9.18, 1.449, 7.537], [7.555, 5.526, 1.569], [5.17, 1.403, 6.736], [0.77, 0.891, 0.591], [0.307, 3.448, 11.07], [8.366, 7.963, 0.231], [0.842, 9.304, 0.168], [5.869, 3.54, 0.517], [9.728, 11.062, 1.484], [5.453, 10.529, 5.113], [3.763, 5.572, 0.345], [3.737, 7.414, 6.486], [0.168, 11.143, 8.891], [5.61, 8.649, 9.914], [6.286, 8.47, 6.421], [9.427, 10.24, 7.061], [10.972, 0.764, 5.129], [3.21, 3.073, 2.525], [9.915, 9.141, 9.625], [4.507, 3.88, 8.166], [1.515, 4.58, 3.544], [4.782, 7.857, 3.891], [3.325, 8.18, 0.319], [2.956, 9.688, 5.103], [7.434, 3.519, 9.236], [9.535, 4.577, 4.128], [3.097, 2.906, 11.138], [2.186, 7.296, 2.779], [1.246, 2.588, 8.728], [4.829, 5.114, 2.746], [10.29, 3.576, 6.354], [4.144, 10.269, 8.211], [9.106, 7.396, 5.723], [5.521, 0.958, 3.04], [7.173, 3.144, 6.803], [3.757, 6.724, 9.017], [7.055, 3.668, 3.522], [7.163, 0.837, 0.994], [2.217, 5.071, 7.954], [0.207, 5.782, 6.724], [9.31, 1.05, 10.266], [1.591, 8.866, 8.763], [7.483, 10.537, 9.02]], "Ta": [[8.875, 1.375, 0.84], [4.157, 3.99, 1.133], [1.592, 2.026, 10.533], [4.594, 8.765, 5.471], [9.987, 5.646, 5.647], [8.925, 3.399, 7.7], [5.663, 10.541, 9.409], [2.204, 10.589, 8.436], [9.968, 8.574, 4.144], [1.469, 10.868, 4.909], [5.831, 1.076, 4.947], [0.797, 5.983, 2.656], [0.797, 3.965, 7.48], [7.318, 6.962, 6.862], [5.743, 10.866, 1.73], [8.667, 4.039, 2.584], [3.935, 5.705, 7.367], [7.412, 7.533, 1.702], [9.564, 10.92, 8.88], [5.807, 2.613, 8.041], [4.629, 7.167, 10.547], [3.803, 8.111, 2.149], [10.76, 5.129, 11.064], [5.634, 4.705, 4.339], [0.287, 10.445, 1.489], [2.84, 3.149, 4.413], [9.307, 0.295, 5.721], [7.287, 4.565, 10.854]]}}, "structure_relaxed_by_dft": {"cubic_cell_side_angstrom": 11.143, "positions_angstrom": {"Al": [[0.35, 8.353, 9.763], [8.99, 7.36, 9.826]], "O": [[2.479, 0.303, 9.965], [0.23, 9.374, 4.981], [5.555, 1.27, 9.25], [8.422, 7.528, 3.206], [9.435, 2.244, 2.547], [5.141, 10.791, 11.097], [4.738, 2.867, 4.628], [1.36, 10.636, 2.845], [8.772, 5.58, 10.37], [10.88, 6.645, 4.253], [0.992, 5.913, 0.741], [1.773, 0.078, 6.708], [4.167, 9.977, 2.269], [1.629, 3.364, 5.949], [10.237, 4.028, 8.841], [8.481, 5.24, 6.974], [8.74, 3.385, 0.516], [5.425, 7.326, 1.349], [7.659, 1.209, 4.976], [6.123, 5.87, 10.315], [6.681, 5.996, 4.986], [5.756, 5.928, 7.434], [10.803, 8.464, 2.478], [10.771, 6.757, 9.91], [8.86, 10.055, 4.332], [6.87, 9.396, 2.05], [3.862, 4.912, 5.382], [2.473, 1.429, 4.453], [10.124, 5.232, 1.803], [7.957, 7.405, 8.433], [9.08, 1.419, 7.41], [7.483, 5.429, 1.564], [5.105, 1.372, 6.633], [0.269, 0.855, 0.583], [0.348, 3.403, 11.056], [8.384, 7.877, 0.274], [0.842, 9.163, 0.08], [5.794, 3.411, 0.521], [9.516, 10.657, 1.54], [5.475, 10.479, 4.962], [3.682, 5.451, 0.244], [3.644, 7.387, 6.383], [0.169, 11.057, 8.82], [5.594, 8.576, 9.846], [6.212, 8.475, 6.433], [9.4, 10.142, 6.916], [10.896, 0.849, 4.967], [3.042, 3.098, 2.504], [9.819, 9.025, 9.488], [4.412, 3.855, 8.051], [1.512, 4.738, 3.546], [4.842, 7.807, 3.867], [3.311, 8.139, 0.332], [2.967, 9.69, 4.958], [7.347, 3.425, 9.162], [9.432, 4.517, 4.158], [3.017, 2.706, 11.081], [2.221, 7.386, 2.803], [1.26, 2.463, 8.705], [4.795, 5.041, 2.667], [10.203, 3.563, 6.343], [4.071, 10.173, 8.104], [9.031, 7.376, 5.755], [5.485, 1.099, 2.93], [7.082, 3.142, 6.694], [3.706, 6.761, 8.916], [7.013, 3.588, 3.496], [7.379, 0.869, 1.038], [2.186, 5.009, 8.035], [0.197, 5.747, 6.823], [9.199, 1.041, 10.095], [1.533, 8.723, 8.55], [7.417, 10.45, 8.832]], "Ta": [[9.187, 1.27, 0.839], [4.053, 3.887, 1.09], [1.47, 1.862, 10.486], [4.558, 8.752, 5.423], [9.928, 5.574, 5.677], [8.785, 3.358, 7.661], [5.596, 10.431, 9.277], [2.104, 10.472, 8.371], [9.889, 8.459, 4.23], [1.5, 10.908, 4.801], [5.797, 1.135, 4.832], [0.784, 6.157, 2.644], [0.766, 3.926, 7.531], [7.229, 6.937, 6.817], [5.886, 10.903, 1.654], [8.653, 3.973, 2.575], [3.842, 5.7, 7.303], [7.373, 7.478, 1.716], [9.435, 10.795, 8.739], [5.711, 2.587, 7.946], [4.585, 7.093, 10.482], [3.844, 8.185, 2.162], [10.613, 5.044, 11.022], [5.613, 4.677, 4.266], [0.187, 10.107, 1.501], [2.772, 3.289, 4.396], [9.253, 0.323, 5.585], [7.213, 4.46, 10.829]]}}, "run_times": ["melt and quench on the learned potential PET-MAD-S 1.6 (with VASP's single points, to correct its pressure), 6 runs (103 atoms): 6,768 to 9,051 s each on 4 vCPUs (AMD EPYC).", "r²SCAN+rVV10 relaxation in VASP, 6 runs (103 atoms): 595 to 1,066 s each on 16 vCPUs (AMD EPYC, Intel Xeon).", "r²SCAN response to a field in VASP, 4 runs (103 atoms): 1,440 to 2,618 s each on 16 vCPUs (AMD EPYC, Intel Xeon).", "r²SCAN+rVV10 force constants in VASP, 4 runs (103 atoms): 413 to 723 s each on 16 vCPUs (AMD EPYC, Intel Xeon).", "r²SCAN+rVV10 elastic constants in VASP, 6 runs (103 atoms): 792 to 1,484 s each on 16 vCPUs (AMD EPYC, Intel Xeon).", "HSE06 levels in VASP, 4 runs (103 atoms): 305 to 425 s each on 16 vCPUs (AMD EPYC, Intel Xeon).", "r²SCAN optical spectrum in VASP, 4 runs (103 atoms): 471 to 1,078 s each on 16 vCPUs (AMD EPYC, Intel Xeon)."]}